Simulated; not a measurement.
{"formula": "Li2HfS3", "space_group": "C2/m", "property": "elastic stiffness", "method": {"name": "r²SCAN, from the stresses under strains of about 1% with the atoms relaxed, at 0 K", "program": "dft", "known_error": "In our tests of r²SCAN on semiconductors and insulators without moments, the bulk modulus was typically 6% from the measured one (167 crystals), and the shear modulus 4%, mostly too high (57)."}, "notes": ["The constants are the independent ones, in Voigt's notation, with x along a and y in the plane of a and b.", "The first three moduli are a polycrystal's, as Hill's means of Reuss's and Voigt's bounds, and they give the sound speeds and the Debye temperature. The hydrostatic bulk modulus is a single crystal's, in the limit of zero pressure. The minimum conductivity is Cahill's estimate of what vibrations alone would carry in the same solid fully disordered, at high temperature, and isn't the crystal's.", "An elastically stable crystal can still have unstable vibrations.", "The values leave out spin–orbit coupling.", "The remaining notes are on the crystal's structure and ground state.", "The gap in r²SCAN is typically 20 to 30% too narrow, by our tests."], "structure": {"cell": {"a": 6.381, "b": 11.044, "c": 6.425, "beta": 109.45}, "sites": [["Li", "2a", 0, 0, 0], ["Li", "2d", 0, 0.5, 0.5], ["Li", "4g", 0, 0.334, 0], ["Hf", "4h", 0, 0.167, 0.5], ["S", "4i", 0.2329, 0, 0.7422], ["S", "8j", 0.2464, 0.1734, 0.2605]], "relaxed_in": "r²SCAN", "starting_structure": "a calculated one, made by putting other elements into a structure from the Materials Project or the Crystallography Open Database and relaxing it with the learned potential PET-OMat"}, "values": {"bulk_modulus_GPa": 51.6, "shear_modulus_GPa": 35.4, "young_modulus_GPa": 86.5, "poisson_ratio": 0.22, "elastically_stable": true, "elastic_constants_GPa": {"C11": 117, "C12": 30.2, "C13": 20.1, "C22": 119, "C23": 19.8, "C33": 93.4, "C44": 26.4, "C55": 27.3, "C66": 42.8, "C15": 3.7, "C25": -2.4, "C35": -0.1, "C46": -3.0}, "density_g_per_cm3": 4.49, "hydrostatic_bulk_modulus_GPa": 51.1, "bulk_modulus_bounds_GPa": [51.1, 52.1], "shear_modulus_bounds_GPa": [34.3, 36.6], "universal_anisotropy_index": 0.34, "bulk_over_shear_modulus": 1.46, "young_moduli_along_x_y_z_GPa": [106, 108, 88.0], "linear_compressibilities_along_x_y_z_per_TPa": [5.69, 5.59, 8.3], "longitudinal_sound_speed_km_per_s": 4.69, "transverse_sound_speed_km_per_s": 2.81, "mean_sound_speed_km_per_s": 3.11, "debye_temperature_K": 355, "minimum_lattice_thermal_conductivity_W_per_m_K": 0.84}, "ground_state": {"method": "r²SCAN", "program": "dft", "energy_above_hull_meV_per_atom": 0, "magnetic_order": "none"}, "run_times": {"this_property": ["r²SCAN relaxation in a fixed cell for the elastic constants, 4 runs (12 atoms, 100 k-points): from 19 s to 46 s (both of those: 5 steps) on 4 vCPUs (Intel Xeon), summing to 2.4 min.", "r²SCAN relaxation in a fixed cell for the elastic constants, 5 runs (12 atoms, 100 k-points): from 9 s (4 steps) to 18 s (5 steps) on 16 vCPUs (AMD EPYC), summing to 69 s.", "Together these used 28 vCPU-minutes."]}}